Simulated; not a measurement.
{"formula": "C4H6CuO5", "space_group": "Pmn2_1", "property": "electric field gradients and quadrupole couplings", "method": {"name": "r²SCAN+rVV10", "program": "dft", "known_error": "In our tests on 74 crystals, none a known magnet or with a U, 83 quadrupole couplings lay typically 10% from the measured ones, but small ones can be far off, and in four salts with nearly degenerate d orbitals Fe's Mössbauer splittings were mostly 1.6 to 3 times too large."}, "notes": ["The gradients are for atoms at rest. Vzz is the tensor's principal value of largest size. A coupling is the size of eQVzz/h, for the isotope's tabulated quadrupole moment Q (Stone, IAEA, INDC(NDS)-0833, 2021). A site's number counts its element's sites in the structure's order.", "The gradients are those of the magnetic state, whose order, uneven filling of the orbitals or slight distortion can give a site a gradient or an asymmetry that the structure's symmetry forbids. Where it makes a site's atoms differ, the largest is given. An NQR line leaves out the hyperfine field of that order, which would split it.", "Our tests had no ²H. Where water or a CH₃, NH₃ or NH₄ group turns, a measured coupling is an average, and can be far smaller.", "The remaining notes are on the crystal's structure and ground state.", "r²SCAN binds monovalent Cu in oxides too weakly against divalent Cu and the metal, by about 0.1 eV for each Cu atom in our test against measurement. So it makes Cu₂O unstable against CuO and Cu, though the real one is stable.", "Without a U, the gap in r²SCAN+rVV10 of a compound with moments on an open d shell can be several times too narrow.", "r²SCAN+rVV10 can choose the wrong magnetic order, or give one to a crystal that really has none."], "caution": "Some of these results are doubtful; see the notes after them.", "values": {"sites": {"Cu": {"Vzz_1e21_V_per_m2": -15.7, "asymmetry": 0.05, "Vzz_axis": "at 83° to its shortest bond (to O)", "isotope": "63Cu", "quadrupole_coupling_size_MHz": 83.3, "highest_NQR_line_MHz": 41.7}, "H1": {"Vzz_1e21_V_per_m2": 2.72, "asymmetry": 0.04, "isotope": "2H", "quadrupole_coupling_size_MHz": 0.188, "highest_NQR_line_MHz": 0.143}, "H2": {"Vzz_1e21_V_per_m2": 2.5, "asymmetry": 0.02, "isotope": "2H", "quadrupole_coupling_size_MHz": 0.173, "highest_NQR_line_MHz": 0.131}, "H3": {"Vzz_1e21_V_per_m2": 3.71, "asymmetry": 0.11, "isotope": "2H", "quadrupole_coupling_size_MHz": 0.256, "highest_NQR_line_MHz": 0.2}, "H4": {"Vzz_1e21_V_per_m2": 2.83, "asymmetry": 0.03, "isotope": "2H", "quadrupole_coupling_size_MHz": 0.195, "highest_NQR_line_MHz": 0.148}, "C1": {"Vzz_1e21_V_per_m2": 1.24, "asymmetry": 0.22}, "C2": {"Vzz_1e21_V_per_m2": -1.33, "asymmetry": 0.6}, "C3": {"Vzz_1e21_V_per_m2": 3.8, "asymmetry": 0.47}, "O1": {"Vzz_1e21_V_per_m2": -12.0, "asymmetry": 0.95, "isotope": "17O", "quadrupole_coupling_size_MHz": 7.45, "highest_NQR_line_MHz": 1.99}, "O2": {"Vzz_1e21_V_per_m2": 10.5, "asymmetry": 0.78, "isotope": "17O", "quadrupole_coupling_size_MHz": 6.51, "highest_NQR_line_MHz": 1.79}, "O3": {"Vzz_1e21_V_per_m2": -10.3, "asymmetry": 0.94, "isotope": "17O", "quadrupole_coupling_size_MHz": 6.39, "highest_NQR_line_MHz": 1.71}}}, "structure": {"cell": {"a": 7.031, "b": 6.029, "c": 6.579}, "sites": [["Cu", "2a", 0, 0.0851, 0], ["H", "2a", 0, 0.4732, 0.5446], ["H", "2a", 0, 0.5861, 0.0872], ["H", "4b", 0.1103, 0.8575, 0.7054], ["H", "4b", 0.1264, 0.3275, 0.3547], ["C", "2a", 0, 0.427, 0.3843], ["C", "2a", 0, 0.631, 0.2492], ["C", "4b", 0.1769, 0.7748, 0.275], ["O", "2a", 0, 0.8006, 0.7784], ["O", "4b", 0.1958, 0.9478, 0.1667], ["O", "4b", 0.2005, 0.2842, 0.9028]], "relaxed_in": "r²SCAN+rVV10", "starting_structure": "a measured one from the Crystallography Open Database"}, "ground_state": {"method": "r²SCAN+rVV10", "program": "dft", "energy_above_hull_meV_per_atom": 114, "magnetic_order": "ferromagnetic", "kind_of_order_is_decided_in_this_method": false}, "notes_on_the_results": {"notes": ["Among the atoms of Cu, Vzz lies along 2 different directions.", "By Löwdin's projections, Cu's d orbitals hold 9.28 electrons, and dxy + dx²−y² − (dxz + dyz)/2 − dz² is −0.63, with z along the axis of Vzz. These counts move charge from anions to cations, so they compare only between sites with like neighbours, and to about 0.03 electron. A positive imbalance makes Vzz more positive, but uneven p orbitals, which aren't counted, often outweigh it.", "Where the asymmetry is near 1, Vzz's sign and axis say little.", "The remaining notes are on the crystal's structure and ground state.", "Its volume ends 5% smaller than in the measured structure from which it began. The calculation leaves out thermal and zero-point expansion.", "The magnetic order is undecided, since the lowest states are too close to rank with confidence."]}, "run_times": {"this_property": ["r²SCAN+rVV10 single point with electric field gradients (32 atoms, 160 k-points, spin-polarised): 38 s on 16 vCPUs (AMD EPYC).", "r²SCAN+rVV10 single point (32 atoms, 160 k-points, spin-polarised): 55 s on 16 vCPUs (AMD EPYC).", "Together these used 25 vCPU-minutes."]}}